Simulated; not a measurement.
{"material": "amorphous SiO₂/largely crystalline HfO₂ with an oxide layer of 50% Al and 50% Ce, at 10.9×10¹⁴ cations/cm²", "family": "thinner and thicker dipole layers between amorphous silica and largely crystalline hafnia", "design": {"dopant": "Al", "codopant": "Ce", "share": 50, "cations": 12}, "added_cations_1e14_per_cm2": {"Al": 5.44, "Ce": 5.44}, "method": "Learned potentials made this structure. NEP89 quenched the two films, and PET-MAD relaxed them, and then, with every mass set to 25 u, melted the middle of the stack at 5000 K, held it at 3200 K for 4.5 ps, cooled it to 1400 K in 9 ps and then to 100 K, and relaxed it. r²SCAN at 500 eV (PAW, Γ point, dipole correction) then relaxed it for up to 12 steps, towards 0.12 eV/Å. Atoms tagged 0 stayed where the potentials put them, and those tagged 2 moved as one body. The undoped stacks' and crystalline oxides' values were calculated beforehand in the DFT code, with the same PAW files. A threshold shift is the vacuum step of a blank, which is the same stack with a layer of HfO₂, less this stack's. The blank's layer has as many cations as this one. What HSE06 adds to the blank is taken from a blank with eight. No cell was tested for whether bonds still join the silica to the hafnia.", "check_against_measurements": "At this dose the method failed its check. With La, Al and Y, mean shifts from the blank were 0.37 V off, where predicting no shift gives 0.29, though the three came out in the measured order. From the stack with no layer, which wasn't the check's zero, they were 0.20 V off. The measured values were interpolated or scaled from other doses, and the other elements and quantities are unchecked at this one. Measured with Al alone, in other stacks: +40 mV for each 10¹⁴/cm² (Suarez-Segovia et al., IEEE Electron Device Letters), and +0.12 V for 0.56 nm of its oxide (Zheng et al., IEEE Transactions on Electron Devices, 2022). No measured shift was compared for Ce.", "limits": "There is no silicon channel, gate metal or fixed charge, and the layer was put at the interface by hand. The potentials have no explicit long-range electrostatics. PET-MAD's energies favour large dipoles more than r²SCAN's do, so it probably exaggerates differences between layers. The slab's free faces can set its gap. The melt's height is fixed by an assumed volume for each oxide, which the added thickness mostly repeats.", "note": "This is one small glass. Its step scatters from glass to glass by 0.6 to 1.2 V, depending on the layer, so only the mean of many is a prediction. A state's shares are as the DFT code divides it among the atoms, and another division would give other shares.", "zero_of_the_shifts": "The blank only adds HfO₂ to HfO₂, which should shift nothing, yet its vacuum step lies 0.41 ± 0.05 V from that of the stack with no layer, for an unknown cause. So the zero of these shifts is unsure by about that much, and those from the blank were mostly more negative than the measured ones.", "threshold_shift_of_all_cells_V": {"mean": -0.475, "standard_error": 0.065, "cells": 122, "mean_from_the_stack_with_no_layer": -0.058}, "r2SCAN": {"vacuum_step_hafnia_less_silica_eV": -1.836, "slab_gap_eV": 1.31, "highest_filled_state_shares": {"O": 0.95, "Si": 0.0, "Hf": 0.04, "Al": 0.0, "Ce": 0.01}, "lowest_empty_state_shares": {"O": 0.04, "Si": 0.0, "Hf": 0.0, "Al": 0.0, "Ce": 0.96}, "threshold_shift_V": 0.059, "largest_force_left_eV_per_angstrom": 0.114, "dopants": {"Al": {"effective_coordination_number": 4.12, "oxygen_bond_angstrom": 1.778, "share_of_its_oxygens_on_Si": 0.22, "share_of_its_oxygens_on_Hf": 0.39}, "Ce": {"effective_coordination_number": 4.79, "oxygen_bond_angstrom": 2.228, "share_of_its_oxygens_on_Si": 0.31, "share_of_its_oxygens_on_Hf": 0.38}}, "Si_O_Si_bridges": 42, "oxygens_on_one_Si": 12, "O_O_bonds": 0}, "structure_from_the_learned_potentials": {"cell_angstrom": [10.5, 10.5, 30.0], "elements": "O O O Si O O Si Si O O O O O O Si O O Si Si O O O Si O O Si Si Si Si O O O Si Si O O O O O O O O O Si O Si O O O O O O Si Si Si O Si O Si O Si O O Si O Si Si O O O O O O O Hf O O O Hf O O O Hf O O O O Hf Hf Hf O Hf Hf Hf O Hf Hf O Hf O Hf Hf O O O Hf Hf O O O O O Hf O O O Hf O O O Hf Hf O Hf O Hf Hf O O O O O O O O O Hf O O O O O O O O Al O Ce Ce O Ce O O O Al O Ce Al O O O O Ce O O Al O O Al O O Al O O Ce O O", "tags": "001010111011001110000110000011110101011110001100110011000111111100001100212122211211121222112121112111212212211112122212222121111112221122221212111111111111111111111111111111111", "positions_angstrom": [[1.993, 1.491, 8.779], [4.124, 2.274, 7.382], [9.279, 8.229, 21.233], [9.264, 4.665, 5.858], [8.639, 9.103, 10.024], [5.684, 2.677, 5.35], [4.812, 9.557, 9.466], [3.187, 3.297, 11.286], [8.174, 1.168, 10.231], [8.797, 4.752, 7.412], [5.554, 5.729, 11.252], [0.684, 5.666, 9.433], [2.145, 7.383, 7.842], [10.11, 0.345, 8.534], [6.923, 5.247, 10.606], [1.855, 8.641, 12.386], [3.656, 3.298, 9.714], [0.971, 0.713, 7.771], [4.201, 2.12, 5.776], [4.209, 0.537, 5.414], [8.827, 8.846, 5.867], [4.348, 9.983, 12.95], [8.651, 10.469, 9.166], [0.707, 1.694, 6.488], [6.186, 9.282, 5.847], [2.077, 8.446, 6.609], [9.853, 7.606, 6.177], [4.667, 9.713, 6.235], [4.8, 0.785, 12.05], [8.432, 10.115, 14.537], [7.802, 6.618, 10.534], [6.703, 4.686, 9.09], [0.854, 7.152, 8.806], [8.532, 2.655, 10.873], [7.365, 2.613, 7.481], [7.401, 3.837, 11.412], [4.688, 10.034, 7.823], [4.337, 7.154, 13.01], [3.271, 8.545, 14.945], [0.962, 8.248, 9.982], [5.027, 0.353, 10.476], [10.065, 7.369, 7.803], [2.804, 2.816, 5.203], [7.881, 3.848, 8.399], [3.457, 1.84, 12.02], [4.988, 1.548, 16.583], [1.689, 9.894, 7.214], [1.978, 3.761, 7.48], [0.046, 5.389, 12.073], [3.51, 8.78, 10.118], [3.549, 8.567, 5.934], [7.71, 10.076, 7.87], [4.52, 8.58, 13.843], [1.178, 5.342, 10.951], [2.926, 2.761, 8.349], [8.186, 3.61, 5.184], [1.425, 3.113, 6.095], [6.08, 8.554, 9.668], [7.392, 8.229, 10.623], [9.466, 2.601, 12.182], [4.781, 5.623, 12.663], [1.748, 5.442, 20.214], [1.498, 1.532, 16.642], [2.284, 8.077, 10.943], [9.304, 6.249, 5.441], [7.235, 2.443, 5.859], [7.643, 9.903, 6.26], [7.726, 0.898, 5.568], [8.988, 3.411, 9.512], [3.752, 4.393, 12.336], [0.268, 4.088, 5.524], [0.856, 7.983, 5.626], [8.262, 4.88, 24.763], [3.18, 5.506, 15.192], [1.718, 3.127, 24.387], [3.239, 6.675, 18.408], [8.259, 1.38, 24.759], [0.246, 10.128, 23.002], [9.632, 8.377, 23.288], [4.19, 8.577, 21.18], [1.564, 1.179, 20.944], [0.244, 3.129, 23.0], [5.579, 0.396, 19.628], [3.236, 3.217, 19.483], [0.366, 6.573, 18.348], [2.969, 10.135, 22.804], [6.28, 6.687, 16.978], [1.718, 10.128, 24.389], [1.718, 6.626, 24.383], [6.969, 6.628, 24.391], [4.348, 4.961, 21.14], [8.597, 3.186, 20.512], [4.384, 8.38, 23.286], [2.603, 10.014, 20.788], [3.012, 8.38, 24.755], [9.094, 10.13, 20.053], [7.438, 6.363, 20.891], [5.074, 1.744, 18.202], [6.965, 3.127, 24.388], [0.159, 3.155, 19.758], [1.86, 3.124, 20.792], [6.692, 8.103, 18.294], [0.569, 1.379, 24.815], [5.299, 9.46, 18.051], [3.012, 4.877, 24.754], [9.632, 1.378, 23.288], [7.71, 5.188, 17.56], [5.821, 8.382, 24.816], [5.494, 3.127, 22.998], [4.303, 0.949, 21.025], [6.922, 4.506, 20.718], [10.26, 8.795, 19.068], [5.229, 3.52, 19.792], [2.971, 6.63, 22.8], [6.71, 2.034, 20.15], [5.497, 6.63, 23.001], [4.38, 1.377, 23.288], [0.571, 4.881, 24.813], [7.198, 9.636, 19.833], [8.22, 10.128, 22.804], [6.967, 10.128, 24.388], [9.63, 4.878, 23.288], [8.262, 8.378, 24.761], [3.601, 6.755, 20.468], [0.571, 8.375, 24.814], [0.157, 7.027, 20.291], [8.251, 0.309, 16.331], [8.919, 4.528, 14.073], [1.778, 8.081, 20.738], [2.917, 10.084, 18.826], [9.405, 5.146, 21.134], [8.219, 6.628, 22.805], [0.247, 6.627, 22.994], [5.82, 4.878, 24.812], [3.915, 0.416, 16.11], [1.141, 0.198, 14.17], [4.383, 4.878, 23.284], [5.818, 1.377, 24.814], [2.965, 3.124, 22.8], [3.011, 1.38, 24.763], [8.225, 6.687, 19.078], [8.216, 3.132, 22.804], [8.31, 8.856, 17.232], [5.498, 10.129, 22.995], [5.972, 1.648, 12.798], [10.275, 3.946, 13.049], [9.293, 1.35, 21.153], [0.732, 8.559, 14.193], [10.439, 2.545, 17.574], [1.435, 4.478, 17.037], [2.358, 1.632, 14.753], [9.051, 6.276, 16.52], [9.176, 2.036, 15.931], [0.572, 6.282, 14.731], [1.538, 4.958, 15.308], [7.018, 4.157, 15.953], [7.136, 3.067, 14.106], [9.3, 6.117, 14.772], [8.53, 3.669, 18.522], [0.716, 8.608, 16.395], [1.632, 3.755, 11.121], [5.716, 4.997, 13.854], [4.896, 5.111, 16.1], [1.096, 3.575, 14.243], [5.966, 8.585, 14.555], [1.806, 5.573, 18.373], [9.169, 0.74, 18.32], [5.717, 4.515, 18.225], [9.916, 7.884, 17.469], [8.92, 7.614, 14.006], [5.802, 7.061, 19.943], [7.573, 8.751, 13.796], [2.414, 6.43, 11.103], [4.434, 2.856, 15.766], [3.067, 9.041, 17.102], [6.49, 1.21, 16.042], [7.122, 8.701, 12.116]]}, "structure_after_r2SCAN": {"cell_angstrom": [10.5, 10.5, 30.0], "elements": "O O O Si O O Si Si O O O O O O Si O O Si Si O O O Si O O Si Si Si Si O O O Si Si O O O O O O O O O Si O Si O O O O O O Si Si Si O Si O Si O Si O O Si O Si Si O O O O O O O Hf O O O Hf O O O Hf O O O O Hf Hf Hf O Hf Hf Hf O Hf Hf O Hf O Hf Hf O O O Hf Hf O O O O O Hf O O O Hf O O O Hf Hf O Hf O Hf Hf O O O O O O O O O Hf O O O O O O O O Al O Ce Ce O Ce O O O Al O Ce Al O O O O Ce O O Al O O Al O O Al O O Ce O O", "tags": "001010111011001110000110000011110101011110001100110011000111111100001100212122211211121222112121112111212212211112122212222121111112221122221212111111111111111111111111111111111", "positions_angstrom": [[1.993, 1.491, 8.779], [4.124, 2.274, 7.382], [9.036, 8.49, 20.836], [9.264, 4.665, 5.858], [8.635, 9.074, 10.001], [5.684, 2.677, 5.35], [4.789, 9.508, 9.414], [3.157, 3.293, 11.224], [8.103, 1.136, 10.189], [8.797, 4.752, 7.412], [5.428, 5.726, 11.114], [0.713, 5.641, 9.365], [2.145, 7.383, 7.842], [10.11, 0.345, 8.534], [6.837, 5.252, 10.552], [1.84, 8.638, 12.36], [3.673, 3.324, 9.687], [0.971, 0.713, 7.771], [4.201, 2.12, 5.776], [4.209, 0.537, 5.414], [8.827, 8.846, 5.867], [4.246, 10.0, 12.877], [8.649, 10.452, 9.145], [0.707, 1.694, 6.488], [6.186, 9.282, 5.847], [2.077, 8.446, 6.609], [9.853, 7.606, 6.177], [4.667, 9.713, 6.235], [4.739, 0.758, 11.957], [8.522, 10.064, 14.266], [7.731, 6.616, 10.552], [6.686, 4.703, 9.034], [0.854, 7.152, 8.806], [8.417, 2.617, 10.831], [7.365, 2.613, 7.481], [7.293, 3.824, 11.359], [4.688, 10.034, 7.823], [4.312, 7.222, 12.872], [3.284, 8.492, 14.904], [0.949, 8.223, 9.998], [4.99, 0.31, 10.409], [10.065, 7.369, 7.803], [2.804, 2.816, 5.203], [7.881, 3.848, 8.399], [3.395, 1.815, 11.932], [4.808, 1.57, 16.251], [1.689, 9.894, 7.214], [1.978, 3.761, 7.48], [-0.084, 5.354, 11.912], [3.513, 8.713, 10.102], [3.549, 8.567, 5.934], [7.71, 10.076, 7.87], [4.468, 8.611, 13.754], [1.135, 5.306, 10.888], [2.926, 2.761, 8.349], [8.186, 3.61, 5.184], [1.425, 3.113, 6.095], [6.061, 8.498, 9.523], [7.333, 8.226, 10.523], [9.327, 2.55, 12.154], [4.688, 5.662, 12.546], [1.486, 5.655, 19.906], [1.261, 1.672, 16.313], [2.283, 8.04, 10.939], [9.304, 6.249, 5.441], [7.235, 2.443, 5.859], [7.643, 9.903, 6.26], [7.726, 0.898, 5.568], [8.959, 3.4, 9.526], [3.723, 4.354, 12.294], [0.268, 4.088, 5.524], [0.856, 7.983, 5.626], [7.984, 5.127, 24.346], [3.028, 5.533, 14.719], [1.44, 3.374, 23.97], [2.953, 6.874, 18.062], [7.982, 1.628, 24.342], [-0.032, 10.376, 22.585], [9.355, 8.625, 22.871], [3.949, 8.894, 20.722], [1.243, 1.409, 20.56], [-0.034, 3.377, 22.583], [5.23, 0.487, 19.317], [2.928, 3.476, 19.046], [0.105, 6.679, 18.003], [2.691, 10.382, 22.387], [5.979, 6.752, 16.677], [1.44, 10.375, 23.972], [1.441, 6.874, 23.966], [6.691, 6.875, 23.974], [4.083, 5.172, 20.751], [8.327, 3.344, 20.106], [4.106, 8.627, 22.868], [2.247, 10.238, 20.409], [2.735, 8.627, 24.338], [8.817, 10.292, 19.654], [7.124, 6.52, 20.522], [4.822, 1.815, 17.854], [6.687, 3.374, 23.971], [-0.088, 3.384, 19.33], [1.592, 3.345, 20.399], [6.376, 8.251, 17.903], [0.292, 1.626, 24.398], [4.932, 9.542, 17.721], [2.735, 5.124, 24.336], [9.354, 1.625, 22.871], [7.422, 5.326, 17.315], [5.543, 8.629, 24.399], [5.216, 3.374, 22.58], [4.005, 1.328, 20.658], [6.655, 4.665, 20.295], [9.98, 8.93, 18.669], [4.925, 3.604, 19.515], [2.693, 6.877, 22.382], [6.438, 2.146, 19.793], [5.219, 6.877, 22.584], [4.102, 1.624, 22.871], [0.294, 5.128, 24.396], [6.927, 9.815, 19.387], [7.942, 10.376, 22.387], [6.69, 10.375, 23.97], [9.352, 5.126, 22.871], [7.985, 8.625, 24.344], [3.353, 6.989, 20.094], [0.294, 8.623, 24.397], [-0.125, 7.2, 19.93], [8.112, 0.367, 16.011], [8.757, 4.585, 13.897], [1.513, 8.299, 20.318], [2.702, 10.4, 18.507], [9.12, 5.375, 20.725], [7.941, 6.875, 22.388], [-0.031, 6.875, 22.577], [5.542, 5.125, 24.395], [3.68, 0.503, 15.767], [1.092, 0.244, 13.945], [4.106, 5.125, 22.866], [5.54, 1.625, 24.397], [2.688, 3.371, 22.383], [2.733, 1.627, 24.346], [7.932, 6.876, 18.737], [7.938, 3.379, 22.386], [8.027, 8.943, 16.874], [5.221, 10.376, 22.578], [5.917, 1.623, 12.671], [10.095, 3.957, 12.905], [9.028, 1.538, 20.72], [0.315, 8.719, 13.868], [10.216, 2.734, 17.153], [1.33, 4.635, 16.714], [2.25, 1.769, 14.428], [8.771, 6.39, 16.236], [8.848, 2.165, 15.472], [0.368, 6.414, 14.514], [1.384, 5.11, 15.001], [6.801, 4.215, 15.76], [7.027, 3.115, 13.98], [9.12, 6.176, 14.528], [8.281, 3.746, 18.118], [0.386, 8.749, 16.054], [1.597, 3.726, 11.073], [5.666, 5.094, 13.72], [4.624, 5.15, 15.857], [0.904, 3.651, 14.081], [5.924, 8.68, 14.445], [1.568, 5.714, 18.076], [9.016, 0.864, 17.868], [5.441, 4.581, 17.934], [9.621, 7.967, 17.124], [8.709, 7.59, 13.653], [5.499, 7.235, 19.569], [7.449, 8.808, 13.59], [2.367, 6.387, 11.128], [4.334, 2.881, 15.389], [2.715, 9.217, 16.818], [6.307, 1.162, 15.752], [6.938, 8.811, 11.948]]}, "run_times": ["melt and quench of 2 cells with the learned potential PET-MAD, 64 runs (177 atoms): 2,208 to 4,843 s each on 4 vCPUs (AMD EPYC, Intel Xeon).", "r²SCAN relaxation, 127 runs (177 atoms): 506 to 12,526 s each on 16 vCPUs (AMD EPYC, Intel Xeon).", "HSE06 single point, 4 runs (177 atoms): 598 to 713 s each on 16 vCPUs (AMD EPYC).", "r²SCAN relaxation, with no result as it passed its time limit: 21,604 s on 16 vCPUs (AMD EPYC)."]}